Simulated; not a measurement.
{"film": "amorphous In–Ga–Zn oxide (In:Ga:Zn = 2:1:1)", "defect": "an oxygen vacancy", "method": "Plane-wave PAW DFT in VASP 6.6.1, with the potentials In_d, Ga_d_GW, Zn, O and H, at 450 eV, in a periodic amorphous cell of about 72 metal atoms, made self-consistent at the one k-point (¼, ¼, ¼). Each run begins with a rough one in PBEsol, which in a charged cell gives a BRMIX warning, as it starts from neutral atoms. Every run is a single point at a structure that r²SCAN relaxed in our DFT code, in a cell that a learned potential had quenched. A defect's structure is a minimum from a search about one site. It needn't be the lowest there, nor its charge the stable one. The cell has one defect for about 100 O, and a uniform background cancels any charge. Its O are matched to the perfect film's by the least movement, which also names any vacant site, and a distance from the defect is from the nearest of that site and its H. r²SCAN and LAK are meta-GGAs, and HSE06 is a screened hybrid. A quadrupole coupling, as NMR sees it, is C_Q = eQV_zz/h, where V_zz is the largest principal value in size of the electric field gradient at the nucleus, with the atoms at rest and no spin. η is that tensor's asymmetry, from 0 to 1, and near 1 the sign of C_Q means little. Q is 2.85783 for ²H, −25.58 for ¹⁷O, 772 for ¹¹⁵In, 107 for ⁷¹Ga and 122 for ⁶⁷Zn, in mb (Pyykkö, Mol. Phys. 116, 1328, 2018), the last good to 8%. The cores are frozen, so their polarisation is left out. The atoms described are any H, any hydroxyl's O, the nearest metal to any H on metal and, where electrons are trapped, the nearby metal or pair of metals whose spheres gain most s electrons in r²SCAN. Beside an H, those must also match the metals that hold the electrons in our DFT code. If that leaves no O or no metal, the most changed one is added, which is that within 4 Å whose 1s level the defect moves most, up or down. In, Ga and Zn count as bonded to O within 2.65, 2.35 and 2.5 Å, and to H within 2.45, 2.2 and 2.25, and H to O within 1.3.", "film's_making": "The film is modelled by 8 cubic, periodic and stoichiometric cells of 171 atoms, with no surface and no hydrogen of their own. A learned potential cooled each from a melt, at 10 K/ps from 1,900 to 700 K, at no pressure. r²SCAN relaxed the cells to zero pressure, though a cube keeps a shear stress of about 1 GPa, and aged them: it put a vacancy (neutral, and +2) or a proton at each O, or a hydride beside each metal atom, relaxed, undid that and relaxed again, and kept any form that was over 0.04 eV lower with no O–O or metal–metal bond. A wider search can still find lower ones. A sputtered or ALD film isn't made so, and its structure may differ.", "known_errors": "Against PySCF's r²SCAN with all electrons in 11 small molecules, the gradients at In, Ga and Zn were on average 10 to 12% too small with the usual potentials, and 2 to 4% with semicore ones, which free the next s and p shells. With either they were about 4% too small at O, and 3% too large at H. In four cells of amorphous InGaZnO₄, semicore potentials raised In's by 10%, Ga's by 9% and Zn's by 4%. No value here is corrected for that. In five defects' cells with the usual potentials, a cutoff of 600 eV or four k-points moved an element's in r²SCAN by under 1% on average. No larger cell was tried, and no second code has repeated a film.", "lab_check": "Against seven measured couplings of Zn, Ga and O in crystalline oxides and hydroxides, r²SCAN's median miss was 20%, which misses our bar of 15%, LAK's 20% and HSE06's 18%. r²SCAN's were 20 to 26% too small at three Ga, 43% at the one Zn, and up to 17% too large at three O. With semicore potentials, which we tried afterwards, its median miss was 18%. We found none at In or H, or in a film.", "series": "Quadrupole couplings: oxygen vacancies in amorphous In–Ga–Zn oxide (In:Ga:Zn = 2:1:1)", "cell": {"name": "cell 2, site 155", "atoms_with_no_defect": "In36 Ga18 Zn18 O99", "side_Å": 13.01, "film's_density_g/cm³": 6.1}, "charge": "+2", "metals_about_the_vacant_site_in_the_perfect_film": "In2Zn2", "atoms_within_4_Å_of_the_defect_or_described_below,_by_their_numbers_in_this_cell,_xyz_in_Å": "the vacant site: 0.00 0.00 0.00; O 97: -0.70 1.65 0.34; Zn 66: -1.53 0.47 1.54; Zn 62: 2.20 -0.93 0.07; In 11: -0.89 -0.30 -2.29; O 136: 0.97 -2.24 0.57; O 147: 0.88 0.70 -2.33; In 15: 1.17 2.20 -0.91; O 169: -1.98 -1.68 -1.00; Ga 38: -0.50 -2.77 -0.45; O 130: 2.71 0.94 -0.18; O 162: 0.35 -2.06 -2.05; O 140: -0.66 -0.20 3.09; In 3: 0.32 -1.94 2.50; O 78: 2.11 -0.58 2.33; O 99: -1.49 -2.84 1.40; Ga 47: -0.55 3.22 1.32; O 153: -2.40 1.14 -2.33; O 105: -3.32 -0.03 1.25; O 125: 1.35 3.19 1.04; In 34: 2.71 1.58 1.91; O 120: 3.18 -1.17 -1.71; O 157: -0.20 3.33 -1.97", "about_this_form": ["The film doesn't go back once this defect is undone, so its changes include a lasting rearrangement."], "nuclei": [{"nucleus": "¹⁷O of atom 136", "is": "the most changed O within 4 Å", "neighbours_(and_how_many_O_each_metal_has)": "Ga at 1.86 Å (5 O), Zn at 1.87 Å (4 O), In at 2.05 Å (5 O)", "from_the_defect_Å": 2.51, "in_the_perfect_film": "Ga at 1.88 Å (5 O), Zn at 1.95 Å (5 O), In at 2.06 Å (5 O)", "moved_from_there_Å": 0.37, "in_the_perfect_film_in_r²SCAN": {"C_Q_MHz": 3.66, "η": 0.43}, "C_Q_MHz": {"r²SCAN": 3.61, "LAK": 3.22, "HSE06": 3.84}, "η": {"r²SCAN": 0.11, "LAK": 0.13, "HSE06": 0.08}}, {"nucleus": "⁶⁷Zn of atom 66", "is": "the most changed metal within 4 Å", "neighbours": "O at 1.88, 1.89 and 1.90 Å; nearest metal Ga at 2.91 Å", "from_the_defect_Å": 2.22, "in_the_perfect_film": "O at 1.94, 1.95, 1.99 and 2.01 Å; nearest metal Ga at 3.04 Å", "moved_from_there_Å": 0.35, "in_the_perfect_film_in_r²SCAN": {"C_Q_MHz": 20.2, "η": 0.54}, "C_Q_MHz": {"r²SCAN": 60.6, "LAK": 61.5, "HSE06": 60.6}, "η": {"r²SCAN": 0.11, "LAK": 0.1, "HSE06": 0.12}}], "other_atoms_within_4_Å": {"columns": "the atom (and its neighbours), its distance from the defect in Å, C_Q in MHz in the perfect film in r²SCAN, the same here in r²SCAN, LAK and HSE06, and η here in r²SCAN", "rows": ["O 97 (InGaZn, was InGaZn2) 1.82 2.57 4.87 4.63 5.09 0.14", "Zn 62 (4 O, was 5 O) 2.39 26.4 41.8 42.7 42.2 0.80", "In 11 (5 O, was 6 O) 2.47 187 325 321 341 0.39", "O 147 (In2Ga) 2.59 3.57 4.49 4.24 4.68 0.17", "In 15 (6 O) 2.65 200 325 323 337 0.36", "O 169 (In3Ga) 2.78 2.74 2.51 2.32 2.70 0.67", "Ga 38 (5 O) 2.85 -14.8 10.0 10.1 10.4 0.97", "O 130 (In2GaZn) 2.87 -3.15 2.43 2.33 2.49 0.59", "O 162 (InGa2) 2.93 -4.93 4.73 4.53 4.92 0.93", "O 140 (InGaZn) 3.17 5.86 5.95 5.51 6.19 0.58", "In 3 (5 O) 3.18 -290 267 262 283 0.97", "O 78 (In2GaZn) 3.19 4.81 3.90 3.68 4.11 0.49", "O 99 (In3Ga) 3.50 1.89 2.27 2.10 2.44 0.80", "Ga 47 (4 O) 3.52 19.4 22.1 22.0 22.9 0.34", "O 153 (In2Zn2) 3.53 -2.29 -2.43 -2.20 -2.64 0.76", "O 105 (InGaZn) 3.55 4.99 5.60 5.16 5.85 0.49", "O 125 (In3Ga) 3.62 -1.65 -1.95 -1.92 -1.97 0.97", "In 34 (6 O) 3.68 133 -138 -138 -147 0.97", "O 120 (Ga2Zn2) 3.79 -2.50 2.74 2.70 2.79 0.76", "O 157 (In3Zn) 3.88 -1.50 1.61 1.53 1.66 0.70"]}, "run_times": ["r²SCAN ground state, with core levels and field gradients, in VASP, 2 runs (170 to 171 atoms): 487 to 999 s each on 16 vCPUs (AMD EPYC).", "LAK ground state, with core levels and field gradients, in VASP (170 atoms): 564 s on 16 vCPUs (Intel Xeon).", "HSE06 ground state, with core levels and field gradients, in VASP (170 atoms): 3,933 s on 16 vCPUs (AMD EPYC)."]}